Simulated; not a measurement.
{"formula": "Sr4GeSe5", "space_group": "I4", "property": "band gap", "method": {"name": "HSE06, without phonons or spin–orbit coupling, but for the values that name the coupling", "program": "dft", "known_error": "In our tests on 150 semiconductors to which it gave 1 to 4 eV, HSE06 missed the measured gap by 0.3 eV on average, and was up to about 1 eV too narrow in ionic ones."}, "notes": ["In our tests on 16 gaps under 4 eV, HSE06 with the coupling was 0.2 eV narrower than measured on average, and it can be 1 eV narrower in an ionic crystal.", "Coordinates of k are in the reciprocal axes of the conventional cell."], "structure": {"cell": {"a": 9.719, "c": 6.2}, "sites": [["Sr", "8c", 0.0997, 0.3, 0], ["Ge", "2a", 0, 0, 0.4629], ["Se", "2a", 0, 0, 0.056], ["Se", "8c", 0.0968, 0.2913, 0.4988]], "relaxed_in": "r²SCAN+rVV10", "starting_structure": "a calculated one from the Alexandria database"}, "values": {"band_gap_eV": 3.05, "gap_type": "indirect", "valence_top_at": "zone-boundary point k = (0.5, 0.5, 0.5)", "conduction_bottom_at": "zone-boundary point k = (1, 0, 0)", "least_direct_gap_eV": 3.26, "least_direct_gap_at": "zone-boundary point k = (0.5, 0.5, 0)", "band_gap_with_spin_orbit_eV": 2.97}, "ground_state": {"method": "r²SCAN+rVV10", "program": "dft", "energy_above_hull_meV_per_atom": 57, "band_gap_eV": 2.65, "magnetic_order": "none"}, "notes_on_the_results": {"notes": ["The gap with spin–orbit coupling is HSE06's, less the 0.08 eV that the coupling takes from the gap in r²SCAN on this structure."]}, "run_times": {"this_property": ["HSE06 single point with band energies (10 atoms, 45 k-points, bands at 8 k-points): 45 s on 16 vCPUs (AMD EPYC).", "r²SCAN single point, 2 runs (10 atoms): 10 s (32 k-points) and 21 s (160 k-points) on 4 vCPUs (AMD EPYC).", "r²SCAN single point with band energies, 3 runs (10 atoms, 32 k-points): from 18 s (bands at 10 k-points) to 36 s (bands at 63 k-points) on 4 vCPUs (AMD EPYC), summing to 87 s.", "r²SCAN+SOC single point with band energies (10 atoms, 32 k-points, with a search for the band edges over many further k-points): 40 s on 16 vCPUs (AMD EPYC).", "Together these used 31 vCPU-minutes.", "Of these, the runs added for a study of the band edges with spin–orbit coupling (methods run: r²SCAN, r²SCAN+SOC) used 19 vCPU-minutes.", "A calculation may also rest on runs that weren't added for it."]}}